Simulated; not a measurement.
{"formula": "BaSr2", "space_group": "Pnma", "property": "magnetic moments under pressure", "method": {"name": "r²SCAN, from cells of slightly less and more volume with the shape and atoms relaxed, at 0 K", "program": "dft", "known_error": "In our tests of r²SCAN on three strongly magnetic metals, the net moment's fall with pressure was within 12% of the measured one in two of them, but three times too small in YFe₂, and in 29 crystals whose d ln m/d ln V was 1 or more, another meta-GGA found no magnetic order in half, and typically differed by a factor of two in the rest."}, "caution": "Some of these results are doubtful; see the notes after them.", "structure": {"cell": {"a": 10.388, "b": 4.591, "c": 15.155}, "sites": [["Ba", "4c", 0.1534, 0.25, 0.0741], ["Sr", "4c", 0.1324, 0.25, 0.776], ["Sr", "4c", 0.0835, 0.25, 0.4]], "relaxed_in": "r²SCAN", "starting_structure": "a calculated one from the Open Quantum Materials Database"}, "values": {"log_moment_slope_with_log_volume": null, "hydrostatic_bulk_modulus_GPa": 10.6}, "ground_state": {"method": "r²SCAN", "program": "dft", "energy_above_hull_meV_per_atom": 0, "magnetic_order": "ferromagnetic", "kind_of_order_is_decided_in_this_method": false}, "notes_on_the_results": {"notes": ["Those differ slightly, which adds to the error of any difference between the runs, and can by itself fail a check.", "With 2% less and more volume (steps of 0.02 in ln V), and the shape and atoms relaxed, in the same magnetic order, the pressure changes by +0.22 and −0.21 GPa, which is a bulk modulus of 10.6 GPa. Each 1% of volume changes a by 0.42%, b by 0.24% and c by 0.34%.", "The integral of the spin density's size, which is 0.65 μB per atom, changes by +0.37% when squeezed and by −0.40% when stretched, but some spins turn over, so no slope is given.", "Its elastic constants didn't settle whether the structure is mechanically stable, and these results are for it with its symmetry kept.", "The remaining notes are on the crystal's structure and ground state.", "The crystal's relaxation moved far from the starting structure.", "The magnetic order is undecided, since a rougher run with opposed spins, which are slight within the atomic spheres, ended near or below parallel spins and wasn't followed up. DFT often gives a metal weak moments that the real one lacks, so this one's may not be real."]}, "run_times": {"this_property": ["r²SCAN relaxation in a fixed cell, 6 runs (12 atoms, 144 k-points, spin-polarised): from 72 s (1 step) to 7.3 min (5 steps) on 16 vCPUs (Intel Xeon), summing to 30 min.", "r²SCAN relaxation in a fixed cell, 3 runs (12 atoms, 144 k-points, spin-polarised): from 7.5 min (1 step) to 9.8 min (3 steps) on 32 vCPUs (Intel Xeon), summing to 26 min.", "Together these used 22 vCPU-hours."]}}